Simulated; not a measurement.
{"pair": "Si–Sb", "atomic_numbers": [14, 51], "series": ["Short-range repulsion between Si and another atom", "Short-range repulsion between Sb and another atom"], "about": "The energy of two neutral atoms as they're pushed together, over that of the separate atoms in the same method. It sets how an ion scatters and slows in plasma etching, sputtering and implantation. Each value is that of the lowest electronic state found with the nuclei at rest. A real collision can be too fast to stay in that state, and can eject electrons, and in a solid the neighbours change the last few eV.", "method": "All-electron calculations in PySCF, spin-unrestricted, with scalar relativity (spin-free X2C), Gaussian nuclei, density fitting and no spin–orbit coupling. The basis is Dyall's uncontracted all-electron triple-zeta one, to which we added even-tempered diffuse functions, and d and f functions in its gaps. It has no counterpoise correction. Of the functionals, r²SCAN is the main one, and only ωB97M-V has a term for dispersion.", "search": "At each distance r²SCAN searched the spins and the numbers of filled σ, π, δ and φ orbitals, in the like double-zeta basis, with real orbitals and the symmetry C2v. It moved one electron at a time, tried the neighbouring distances' configurations and orbitals, and tried opposite spins on the two atoms. The other methods ranked up to twelve of its configurations within 2 eV of its lowest, in that basis. Its own lowest few and each of theirs were then run in the triple-zeta basis, where each method gives its lowest. They all start from r²SCAN's orbitals, so they can miss a state that it puts higher or lacks, as where Hartree–Fock would part the two spins further, or slide into another of the same symmetry. No solution's stability was tested, so one may be a saddle point, and too high. For each free atom, up to eight within 2 eV were run in every method. A d-block atom was also run from every high-spin filling of its s and d orbitals, and of their hybrids. Under about 100 eV, Hartree–Fock then made a like search of its own for the pair, and gives the lower of its two results. MP2 and CCSD(T) weren't run on that search's states.", "correlated_methods": "CCSD(T) is unrestricted MP2 in the triple-zeta basis, plus the difference between CCSD(T) and MP2 in the double-zeta one, without its highest empty orbitals. For the pair it's the lowest over the configurations that are lowest in r²SCAN, ωB97M-V or MP2. A run with an amplitude over 0.6 has broken down, and isn't counted, for the pair or for an atom. CCSD(T) also needs the same Hartree–Fock determinant in both bases. So under 100 eV it isn't given where a jump in the difference between their MP2 correlation energies suggests otherwise, as at about 0.2% of points. MP2 and CCSD(T) correlate the outer 35 of the 65 electrons, and are given only at distances where a gap still lies between those and the rest. In MP2 tests of four heavy pairs that freeze shallow shells, that raised the repulsion by up to 4% at 20 to 110 eV, and by up to 16% at a few eV.", "formulas": "ZBL, Kr–C and Molière aren't calculations of this pair. They're the general screened Coulomb formulas that simulators of sputtering and implantation use, with the last two on Firsov's screening length, as in SDTrimSP's manual (Mutzke et al., report IPP 2019-02).", "numerical_checks": "A sample of 89 pairs was searched again, about twice as widely. Atoms with open d shells are the hardest to search, and there is one such atom in 39 of those pairs, and two in 14. Of the sample's 1845 distances, the second search was over 0.05 eV lower at 5 (at worst by 0.08 eV, for Mg–La at 2.2 Å, or 4% of its energy of 2.11 eV), and the first at 4 (at worst by 0.12 eV, for Br–Zr at 2 Å, or 7.1% of its energy of -1.67 eV). At 24 test geometries of 12 pairs, a much finer grid, exact integrals on the same density, and dropping fewer nearly dependent functions each moved r²SCAN's repulsion by at most 0.004 eV, and at most 0.7%.", "lab_check": "This sort of pair hasn't been checked against measurements, which we have only for pairs of noble gases. Pairs of noble gases missed our check against 26 curves of 14 pairs, which were fitted to the scattering of fast beams between 1954 and 1974, and mostly come from one review (Leonas, Sov. Phys. Usp. 15, 266 (1973)). At the middles of those curves, from 0.4 to 78 eV, r²SCAN's closest approach is off by a mean 5.4% (the mark was 5%, the signed mean is +3.7% and the worst 13%), CCSD(T)'s by 5.4% and the ZBL formula's by 9.7%. In its changes between pairs, of a mean 0.61 Å, r²SCAN is off by 21% (the mark was a third), with the right sign in 219 of the 222 over 0.1 Å.", "doubts": ["Some of these results are doubtful; see the notes after them."], "free_atoms_in_r²SCAN": {"Si": {"spin": 2, "highest_filled_level_eV": -4.9}, "Sb": {"spin": 3, "highest_filled_level_eV": -5.83}}, "energies_eV": [{"distance_Å": 0.25, "r²SCAN": 7650.7, "LDA": 7630.8, "PBE0": 7647.5, "ωB97M-V": 7651.6, "Hartree–Fock": 7666.3, "MP2": 7654.7, "CCSD(T)": 7656.7, "ZBL": 7707.7, "Kr–C": 7553.3, "Molière": 7532.1}, {"distance_Å": 0.3, "r²SCAN": 5101.9, "LDA": 5084.7, "PBE0": 5099.5, "ωB97M-V": 5103.1, "Hartree–Fock": 5116.7, "MP2": 5105.9, "CCSD(T)": 5107.6, "ZBL": 5018.3, "Kr–C": 4949.8, "Molière": 5102.6}, {"distance_Å": 0.35, "r²SCAN": 3541.3, "LDA": 3526.4, "PBE0": 3539.3, "ωB97M-V": 3542.4, "Hartree–Fock": 3555.2, "MP2": 3544.8, "CCSD(T)": 3546.3, "ZBL": 3408.8, "Kr–C": 3377.2, "Molière": 3618.0}, {"distance_Å": 0.4, "r²SCAN": 2494.8, "LDA": 2482.1, "PBE0": 2493.1, "ωB97M-V": 2495.6, "Hartree–Fock": 2504.8, "MP2": 2496.9, "CCSD(T)": 2498.1, "ZBL": 2393.6, "Kr–C": 2376.1, "Molière": 2649.5}, {"distance_Å": 0.45, "r²SCAN": 1802.3, "LDA": 1792.2, "PBE0": 1801.0, "ωB97M-V": 1803.2, "Hartree–Fock": 1811.3, "MP2": 1803.7, "CCSD(T)": 1804.7, "ZBL": 1726.2, "Kr–C": 1713.4, "Molière": 1986.1}, {"distance_Å": 0.5, "r²SCAN": 1335.5, "LDA": 1325.7, "PBE0": 1334.2, "ωB97M-V": 1336.0, "Hartree–Fock": 1344.7, "MP2": 1335.9, "CCSD(T)": 1337.2, "ZBL": 1272.5, "Kr–C": 1261.0, "Molière": 1514.8}, {"distance_Å": 0.6, "r²SCAN": 788.2, "LDA": 780.2, "PBE0": 787.2, "ωB97M-V": 788.6, "Hartree–Fock": 796.6, "MP2": 788.7, "CCSD(T)": 789.6, "ZBL": 728.0, "Kr–C": 717.5, "Molière": 913.9}, {"distance_Å": 0.7, "r²SCAN": 484.0, "LDA": 477.7, "PBE0": 483.4, "ωB97M-V": 484.4, "Hartree–Fock": 491.2, "MP2": 484.2, "CCSD(T)": 485.2, "ZBL": 438.8, "Kr–C": 429.8, "Molière": 570.1}, {"distance_Å": 0.8, "r²SCAN": 294.2, "LDA": 289.4, "PBE0": 293.7, "ωB97M-V": 294.4, "Hartree–Fock": 299.2, "MP2": 293.8, "CCSD(T)": 294.6, "ZBL": 274.9, "Kr–C": 267.7, "Molière": 363.8}, {"distance_Å": 0.9, "r²SCAN": 182.1, "LDA": 178.5, "PBE0": 181.9, "ωB97M-V": 182.4, "Hartree–Fock": 186.0, "MP2": 181.6, "CCSD(T)": 182.3, "ZBL": 177.5, "Kr–C": 171.7, "Molière": 236.0}, {"distance_Å": 1.0, "r²SCAN": 116.4, "LDA": 113.5, "PBE0": 116.4, "ωB97M-V": 116.7, "Hartree–Fock": 119.8, "MP2": 116.0, "CCSD(T)": 116.6, "ZBL": 117.4, "Kr–C": 112.7, "Molière": 155.0}, {"distance_Å": 1.1, "r²SCAN": 76.58, "LDA": 74.15, "PBE0": 76.61, "ωB97M-V": 76.8, "Hartree–Fock": 79.76, "MP2": 76.2, "CCSD(T)": 76.76, "ZBL": 79.27, "Kr–C": 75.23, "Molière": 102.9}, {"distance_Å": 1.2, "r²SCAN": 51.22, "LDA": 49.08, "PBE0": 51.27, "ωB97M-V": 51.39, "Hartree–Fock": 54.28, "MP2": 50.91, "CCSD(T)": 51.43, "ZBL": 54.5, "Kr–C": 50.92, "Molière": 68.88}, {"distance_Å": 1.3, "r²SCAN": 34.25, "LDA": 32.3, "PBE0": 34.3, "ωB97M-V": 34.37, "Hartree–Fock": 37.24, "MP2": 34.0, "CCSD(T)": 34.48, "ZBL": 38.09, "Kr–C": 34.83, "Molière": 46.42}, {"distance_Å": 1.4, "r²SCAN": 22.46, "LDA": 20.64, "PBE0": 22.49, "ωB97M-V": 22.53, "Hartree–Fock": 25.38, "MP2": 22.26, "CCSD(T)": 22.7, "ZBL": 27.03, "Kr–C": 24.03, "Molière": 31.48}, {"distance_Å": 1.5, "r²SCAN": 14.09, "LDA": 12.41, "PBE0": 14.13, "ωB97M-V": 14.15, "Hartree–Fock": 16.95, "MP2": 13.94, "CCSD(T)": 14.35, "ZBL": 19.44, "Kr–C": 16.69, "Molière": 21.45}, {"distance_Å": 1.6, "r²SCAN": 8.163, "LDA": 6.61, "PBE0": 8.201, "ωB97M-V": 8.23, "Hartree–Fock": 10.95, "MP2": 8.068, "CCSD(T)": 8.427, "ZBL": 14.16, "Kr–C": 11.66, "Molière": 14.68}, {"distance_Å": 1.8, "r²SCAN": 1.199, "LDA": -0.13, "PBE0": 1.267, "ωB97M-V": 1.322, "Hartree–Fock": 3.88, "MP2": 1.202, "CCSD(T)": 1.468, "ZBL": 7.774, "Kr–C": 5.768, "Molière": 6.959}, {"distance_Å": 2.0, "r²SCAN": -1.783, "LDA": -2.968, "PBE0": -1.687, "ωB97M-V": -1.598, "Hartree–Fock": 0.844, "MP2": -1.487, "CCSD(T)": -1.521, "ZBL": 4.437, "Kr–C": 2.894, "Molière": 3.339}, {"distance_Å": 2.2, "r²SCAN": -2.695, "LDA": -3.808, "PBE0": -2.578, "ωB97M-V": -2.585, "Hartree–Fock": -0.388, "MP2": -2.622, "CCSD(T)": -2.476, "ZBL": 2.615, "Kr–C": 1.468, "Molière": 1.618}], "closest_approach": {"about": "The turning point of a head-on collision with that energy in the centre-of-mass frame, by interpolating each method's energies.", "values": [{"energy_eV": 1, "distance_Å": {"r²SCAN": 1.809, "LDA": 1.752, "PBE0": 1.813, "ωB97M-V": 1.815, "Hartree–Fock": 1.984, "MP2": 1.81, "CCSD(T)": 1.822, "ZBL": 2.589, "Kr–C": 2.314, "Molière": 2.334}, "formulas'_errors_in_%_of_r²SCAN's_distance": {"ZBL": 43.1, "Kr–C": 27.9, "Molière": 29.0}, "of_the_methods_but_Hartree–Fock": {"spread_in_%_of_r²SCAN's_distance": 3.9, "against_ZBL": "all stop the atoms closer together"}}, {"energy_eV": 3, "distance_Å": {"r²SCAN": 1.73, "LDA": 1.687, "PBE0": 1.732, "ωB97M-V": 1.733, "Hartree–Fock": 1.843, "MP2": 1.727, "CCSD(T)": 1.739, "ZBL": 2.147, "Kr–C": 1.989, "Molière": 2.029}, "formulas'_errors_in_%_of_r²SCAN's_distance": {"ZBL": 24.1, "Kr–C": 15.0, "Molière": 17.3}, "of_the_methods_but_Hartree–Fock": {"spread_in_%_of_r²SCAN's_distance": 3.0, "against_ZBL": "all stop the atoms closer together"}}, {"energy_eV": 10, "distance_Å": {"r²SCAN": 1.565, "LDA": 1.537, "PBE0": 1.566, "ωB97M-V": 1.566, "Hartree–Fock": 1.619, "MP2": 1.563, "CCSD(T)": 1.57, "ZBL": 1.714, "Kr–C": 1.643, "Molière": 1.702}, "formulas'_errors_in_%_of_r²SCAN's_distance": {"ZBL": 9.5, "Kr–C": 5.0, "Molière": 8.8}, "of_the_methods_but_Hartree–Fock": {"spread_in_%_of_r²SCAN's_distance": 2.1, "against_ZBL": "all stop the atoms closer together"}}, {"energy_eV": 30, "distance_Å": {"r²SCAN": 1.332, "LDA": 1.317, "PBE0": 1.332, "ωB97M-V": 1.333, "Hartree–Fock": 1.357, "MP2": 1.33, "CCSD(T)": 1.334, "ZBL": 1.369, "Kr–C": 1.34, "Molière": 1.412}, "formulas'_errors_in_%_of_r²SCAN's_distance": {"ZBL": 2.8, "Kr–C": 0.6, "Molière": 6.0}, "of_the_methods_but_Hartree–Fock": {"spread_in_%_of_r²SCAN's_distance": 1.3, "against_ZBL": "all stop the atoms closer together"}}, {"energy_eV": 100, "distance_Å": {"r²SCAN": 1.036, "LDA": 1.029, "PBE0": 1.036, "ωB97M-V": 1.036, "Hartree–Fock": 1.044, "MP2": 1.035, "CCSD(T)": 1.036, "ZBL": 1.04, "Kr–C": 1.029, "Molière": 1.107}, "formulas'_errors_in_%_of_r²SCAN's_distance": {"ZBL": 0.4, "Kr–C": -0.6, "Molière": 6.9}, "of_the_methods_but_Hartree–Fock": {"spread_in_%_of_r²SCAN's_distance": 0.7, "against_ZBL": "all stop the atoms closer together"}}, {"energy_eV": 300, "distance_Å": {"r²SCAN": 0.796, "LDA": 0.793, "PBE0": 0.796, "ωB97M-V": 0.796, "Hartree–Fock": 0.799, "MP2": 0.796, "CCSD(T)": 0.796, "ZBL": 0.781, "Kr–C": 0.775, "Molière": 0.844}, "formulas'_errors_in_%_of_r²SCAN's_distance": {"ZBL": -1.9, "Kr–C": -2.6, "Molière": 6.0}, "of_the_methods_but_Hartree–Fock": {"spread_in_%_of_r²SCAN's_distance": 0.5, "against_ZBL": "all stop the atoms farther apart"}}, {"energy_eV": 1000, "distance_Å": {"r²SCAN": 0.553, "LDA": 0.552, "PBE0": 0.553, "ωB97M-V": 0.553, "Hartree–Fock": 0.555, "MP2": 0.553, "CCSD(T)": 0.554, "ZBL": 0.542, "Kr–C": 0.54, "Molière": 0.582}, "formulas'_errors_in_%_of_r²SCAN's_distance": {"ZBL": -2.1, "Kr–C": -2.4, "Molière": 5.1}, "of_the_methods_but_Hartree–Fock": {"spread_in_%_of_r²SCAN's_distance": 0.4, "against_ZBL": "all stop the atoms farther apart"}}, {"energy_eV": 3000, "distance_Å": {"r²SCAN": 0.3733, "LDA": 0.3727, "PBE0": 0.3732, "ωB97M-V": 0.3734, "Hartree–Fock": 0.3739, "MP2": 0.3735, "CCSD(T)": 0.3735, "ZBL": 0.3676, "Kr–C": 0.3664, "Molière": 0.3795}, "formulas'_errors_in_%_of_r²SCAN's_distance": {"ZBL": -1.5, "Kr–C": -1.9, "Molière": 1.7}, "of_the_methods_but_Hartree–Fock": {"spread_in_%_of_r²SCAN's_distance": 0.2, "against_ZBL": "all stop the atoms farther apart"}}]}, "momentum_transfer_cross_section": {"about": "The classical scattering integral of 1 − cos θ over the impact area, at that energy in the centre-of-mass frame, by our own quadrature. A calculated curve counts only where it's positive, so the pair's attraction is left out. The nuclear stopping is the energy that the moving atom loses to one at rest, integrated over the impact area, and so is that area times half its loss in a head-on collision. It's for the elements' mean masses, and leaves out electronic stopping.", "values": [{"energy_eV": 100, "area_Å²": {"r²SCAN": 4.01, "LDA": 3.96, "PBE0": 4.01, "ωB97M-V": 4.02, "Hartree–Fock": 4.08, "MP2": 4.0, "CCSD(T)": 4.02, "ZBL": 4.03, "Kr–C": 3.93, "Molière": 4.48}, "formulas'_errors_in_%_of_r²SCAN's_area": {"ZBL": 0.3, "Kr–C": -2.1, "Molière": 11.7}, "nuclear_stopping": {"Si on Sb": {"energy_in_the_laboratory_eV": 123, "eV_Å²": {"r²SCAN": 150.0, "ZBL": 151.0}}, "Sb on Si": {"energy_in_the_laboratory_eV": 534, "eV_Å²": {"r²SCAN": 652.0, "ZBL": 654.0}}}}, {"energy_eV": 300, "area_Å²": {"r²SCAN": 2.4, "LDA": 2.38, "PBE0": 2.4, "ωB97M-V": 2.4, "Hartree–Fock": 2.42, "MP2": 2.4, "CCSD(T)": 2.4, "ZBL": 2.34, "Kr–C": 2.31, "Molière": 2.72}, "formulas'_errors_in_%_of_r²SCAN's_area": {"ZBL": -2.4, "Kr–C": -3.8, "Molière": 13.2}, "nuclear_stopping": {"Si on Sb": {"energy_in_the_laboratory_eV": 369, "eV_Å²": {"r²SCAN": 270.0, "ZBL": 263.0}}, "Sb on Si": {"energy_in_the_laboratory_eV": 1601, "eV_Å²": {"r²SCAN": 1170.0, "ZBL": 1140.0}}}}, {"energy_eV": 1000, "area_Å²": {"r²SCAN": 1.25, "LDA": 1.24, "PBE0": 1.24, "ωB97M-V": 1.25, "Hartree–Fock": 1.25, "MP2": 1.25, "CCSD(T)": 1.25, "ZBL": 1.18, "Kr–C": 1.17, "Molière": 1.38}, "formulas'_errors_in_%_of_r²SCAN's_area": {"ZBL": -5.4, "Kr–C": -6.3, "Molière": 10.7}, "nuclear_stopping": {"Si on Sb": {"energy_in_the_laboratory_eV": 1231, "eV_Å²": {"r²SCAN": 467.0, "ZBL": 442.0}}, "Sb on Si": {"energy_in_the_laboratory_eV": 5335, "eV_Å²": {"r²SCAN": 2020.0, "ZBL": 1910.0}}}}, {"energy_eV": 3000, "area_Å²": {"r²SCAN": 0.591, "LDA": 0.588, "PBE0": 0.591, "ωB97M-V": 0.591, "Hartree–Fock": 0.593, "MP2": 0.591, "CCSD(T)": 0.591, "ZBL": 0.57, "Kr–C": 0.567, "Molière": 0.635}, "formulas'_errors_in_%_of_r²SCAN's_area": {"ZBL": -3.6, "Kr–C": -4.1, "Molière": 7.5}, "nuclear_stopping": {"Si on Sb": {"energy_in_the_laboratory_eV": 3692, "eV_Å²": {"r²SCAN": 665.0, "ZBL": 641.0}}, "Sb on Si": {"energy_in_the_laboratory_eV": 16006, "eV_Å²": {"r²SCAN": 2880.0, "ZBL": 2780.0}}}}]}, "electronic_states": {"about": "In r²SCAN. The screening is the energy as a share of the bare nuclei's repulsion. The spin is the excess of electrons with one spin over those with the other, or 2S. Where S² is well over S(S + 1), the determinant mixes several spin states, and its spin needn't be the true ground state's. Other methods' spins are given where their lowest configuration's differs. A dipole is positive if the second atom's end is. The next configuration's energy is over the lowest's, and is given only where one that was run lies within 1 eV. It has to differ in its numbers of σ, π, δ or φ electrons, or of doubly filled orbitals.", "values": [{"distance_Å": 0.25, "screening": 0.186, "electrons": "25 σ, 28 π, 12 δ", "spin": 1, "S²": 0.75, "highest_filled_level_eV": -4.94, "dipole_D": 0.24, "starts_tried": 6}, {"distance_Å": 0.3, "screening": 0.149, "electrons": "26 σ, 28 π, 11 δ", "spin": 1, "S²": 0.75, "highest_filled_level_eV": -6.79, "dipole_D": -0.93, "starts_tried": 8}, {"distance_Å": 0.35, "screening": 0.121, "electrons": "26 σ, 28 π, 11 δ", "spin": 1, "S²": 0.75, "highest_filled_level_eV": -2.55, "dipole_D": -1.55, "starts_tried": 17}, {"distance_Å": 0.4, "screening": 0.0971, "electrons": "26 σ, 28 π, 11 δ", "spin": 1, "S²": 0.96, "highest_filled_level_eV": -0.89, "dipole_D": 0.5, "spin_in_other_methods": {"Hartree–Fock": 3}, "next_configuration_eV": 0.45, "starts_tried": 23}, {"distance_Å": 0.45, "screening": 0.0789, "electrons": "27 σ, 29 π, 9 δ", "spin": 3, "S²": 3.76, "highest_filled_level_eV": -1.96, "dipole_D": -2.24, "spin_in_other_methods": {"MP2": 1}, "starts_tried": 26}, {"distance_Å": 0.5, "screening": 0.0649, "electrons": "28 σ, 29 π, 8 δ", "spin": 1, "S²": 0.77, "highest_filled_level_eV": -2.23, "dipole_D": -1.14, "next_configuration_eV": 0.93, "starts_tried": 17}, {"distance_Å": 0.6, "screening": 0.046, "electrons": "29 σ, 28 π, 8 δ", "spin": 1, "S²": 0.75, "highest_filled_level_eV": -2.99, "dipole_D": 1.05, "next_configuration_eV": 0.96, "starts_tried": 11}, {"distance_Å": 0.7, "screening": 0.033, "electrons": "29 σ, 28 π, 8 δ", "spin": 1, "S²": 0.75, "highest_filled_level_eV": -2.97, "dipole_D": 1.6, "starts_tried": 6}, {"distance_Å": 0.8, "screening": 0.0229, "electrons": "29 σ, 28 π, 8 δ", "spin": 1, "S²": 0.75, "highest_filled_level_eV": -3.01, "dipole_D": 2.07, "starts_tried": 6}, {"distance_Å": 0.9, "screening": 0.0159, "electrons": "29 σ, 28 π, 8 δ", "spin": 1, "S²": 0.75, "highest_filled_level_eV": -3.32, "dipole_D": 1.55, "starts_tried": 6}, {"distance_Å": 1.0, "screening": 0.0113, "electrons": "29 σ, 28 π, 8 δ", "spin": 1, "S²": 0.75, "highest_filled_level_eV": -3.58, "dipole_D": 1.08, "starts_tried": 6}, {"distance_Å": 1.1, "screening": 0.00819, "electrons": "29 σ, 28 π, 8 δ", "spin": 1, "S²": 0.76, "highest_filled_level_eV": -3.8, "dipole_D": 0.74, "starts_tried": 6}, {"distance_Å": 1.2, "screening": 0.00598, "electrons": "29 σ, 28 π, 8 δ", "spin": 1, "S²": 0.76, "highest_filled_level_eV": -4.07, "dipole_D": 0.5, "starts_tried": 17}, {"distance_Å": 1.3, "screening": 0.00433, "electrons": "29 σ, 28 π, 8 δ", "spin": 1, "S²": 0.76, "highest_filled_level_eV": -4.4, "dipole_D": 0.31, "starts_tried": 16}, {"distance_Å": 1.4, "screening": 0.00306, "electrons": "29 σ, 28 π, 8 δ", "spin": 1, "S²": 0.76, "highest_filled_level_eV": -4.78, "dipole_D": 0.17, "starts_tried": 15}, {"distance_Å": 1.5, "screening": 0.00206, "electrons": "29 σ, 28 π, 8 δ", "spin": 1, "S²": 0.76, "highest_filled_level_eV": -5.17, "dipole_D": 0.07, "starts_tried": 16}, {"distance_Å": 1.6, "screening": 0.00127, "electrons": "29 σ, 28 π, 8 δ", "spin": 1, "S²": 0.76, "highest_filled_level_eV": -5.55, "dipole_D": -0.01, "starts_tried": 16}, {"distance_Å": 1.8, "screening": 0.00021, "electrons": "29 σ, 28 π, 8 δ", "spin": 1, "S²": 0.76, "highest_filled_level_eV": -6.14, "dipole_D": -0.1, "starts_tried": 14}, {"distance_Å": 2.0, "screening": -0.000347, "electrons": "29 σ, 28 π, 8 δ", "spin": 1, "S²": 0.76, "highest_filled_level_eV": -6.16, "dipole_D": -0.16, "next_configuration_eV": 0.75, "starts_tried": 19}, {"distance_Å": 2.2, "screening": -0.000577, "electrons": "29 σ, 28 π, 8 δ", "spin": 1, "S²": 0.76, "highest_filled_level_eV": -5.83, "dipole_D": -0.23, "next_configuration_eV": 0.16, "starts_tried": 26}]}, "convergence_with_the_basis": [{"distance_Å": 0.4, "r²SCAN_eV": {"double_zeta": 2519.0, "triple_zeta": 2494.8, "quadruple_zeta": 2490.7}, "triple_over_quadruple_in_%": 0.2}, {"distance_Å": 0.8, "r²SCAN_eV": {"double_zeta": 297.3, "triple_zeta": 294.2, "quadruple_zeta": 293.8}, "triple_over_quadruple_in_%": 0.1}, {"distance_Å": 1.3, "r²SCAN_eV": {"double_zeta": 34.71, "triple_zeta": 34.25, "quadruple_zeta": 34.16}, "triple_over_quadruple_in_%": 0.3}, {"distance_Å": 1.8, "r²SCAN_eV": {"double_zeta": 1.34, "triple_zeta": 1.199, "quadruple_zeta": 1.177}, "triple_over_quadruple_in_%": 1.9}], "against_VASP": {"about": "How close VASP's PAW files can come. These are other runs than those above: r²SCAN without spin and with Fermi smearing of 0.3 eV, for the pair and its atoms, so that both codes treat spin and occupations alike. The values are free energies. VASP had its PBE-made files, a cubic box of 11 Å and the stated cutoff. Its error is against PySCF with all electrons, and includes those of its frozen cores, its overlapping spheres, its cutoff and its box, and that of PySCF's basis. The box's reached 3.5% in tests with Cs, at 3 eV. VASP's error is given as a percentage only where the all-electron repulsion is over 3 eV. A null is a run that didn't converge or finish, as VASP's may not where its spheres overlap far.", "values": [{"distance_Å": 0.9, "all_electrons_eV": 181.3, "VASP_eV": {"Si and Sb at 400 eV": 112.9, "Si_sv_GW and Sb_sv_GW at 900 eV": 216.4}, "error_in_%": {"Si and Sb at 400 eV": -37.7, "Si_sv_GW and Sb_sv_GW at 900 eV": 19.3}}, {"distance_Å": 1.0, "all_electrons_eV": 115.6, "VASP_eV": {"Si and Sb at 400 eV": 85.41, "Si_sv_GW and Sb_sv_GW at 900 eV": 132.3}, "error_in_%": {"Si and Sb at 400 eV": -26.1, "Si_sv_GW and Sb_sv_GW at 900 eV": 14.4}}, {"distance_Å": 1.1, "all_electrons_eV": 75.75, "VASP_eV": {"Si and Sb at 400 eV": 63.75, "Si_sv_GW and Sb_sv_GW at 900 eV": 83.03}, "error_in_%": {"Si and Sb at 400 eV": -15.8, "Si_sv_GW and Sb_sv_GW at 900 eV": 9.6}}, {"distance_Å": 1.2, "all_electrons_eV": 50.37, "VASP_eV": {"Si and Sb at 400 eV": 46.41, "Si_sv_GW and Sb_sv_GW at 900 eV": 53.02}, "error_in_%": {"Si and Sb at 400 eV": -7.9, "Si_sv_GW and Sb_sv_GW at 900 eV": 5.3}}, {"distance_Å": 1.3, "all_electrons_eV": 33.38, "VASP_eV": {"Si and Sb at 400 eV": 32.42, "Si_sv_GW and Sb_sv_GW at 900 eV": 34.15}, "error_in_%": {"Si and Sb at 400 eV": -2.9, "Si_sv_GW and Sb_sv_GW at 900 eV": 2.3}}, {"distance_Å": 1.4, "all_electrons_eV": 21.57, "VASP_eV": {"Si and Sb at 400 eV": 21.47, "Si_sv_GW and Sb_sv_GW at 900 eV": 21.78}, "error_in_%": {"Si and Sb at 400 eV": -0.5, "Si_sv_GW and Sb_sv_GW at 900 eV": 1.0}}, {"distance_Å": 1.5, "all_electrons_eV": 13.2, "VASP_eV": {"Si and Sb at 400 eV": 13.27, "Si_sv_GW and Sb_sv_GW at 900 eV": 13.26}, "error_in_%": {"Si and Sb at 400 eV": 0.6, "Si_sv_GW and Sb_sv_GW at 900 eV": 0.5}}, {"distance_Å": 1.6, "all_electrons_eV": 7.264, "VASP_eV": {"Si and Sb at 400 eV": 7.359, "Si_sv_GW and Sb_sv_GW at 900 eV": 7.278}, "error_in_%": {"Si and Sb at 400 eV": 1.3, "Si_sv_GW and Sb_sv_GW at 900 eV": 0.2}}, {"distance_Å": 1.8, "all_electrons_eV": 0.286, "VASP_eV": {"Si and Sb at 400 eV": 0.367, "Si_sv_GW and Sb_sv_GW at 900 eV": 0.279}}, {"distance_Å": 2.0, "all_electrons_eV": -2.819, "VASP_eV": {"Si and Sb at 400 eV": -2.772, "Si_sv_GW and Sb_sv_GW at 900 eV": -2.828}}, {"distance_Å": 2.2, "all_electrons_eV": -3.976, "VASP_eV": {"Si and Sb at 400 eV": -3.958, "Si_sv_GW and Sb_sv_GW at 900 eV": -3.984}}]}, "notes_on_the_results": {"doubts": ["At 0.4 Å the outermost electron's level is bound by under 1 eV, if at all, so the basis may hold it too tightly."]}, "run_times": ["a free atom's levels in PySCF, in r²SCAN and then Hartree–Fock, to choose its frozen core, 2 runs (1 atoms): 2 to 17 s each on 16 vCPUs (AMD EPYC).", "all-electron runs of a free atom in PySCF: a search of its configurations in r²SCAN, and then LDA, PBE0, ωB97M-V, Hartree–Fock, MP2 and CCSD(T), 2 runs (1 atoms): 12 to 54 s each on 16 vCPUs (AMD EPYC).", "all-electron runs of the pair at each distance in PySCF: a search of its configurations in r²SCAN, and then LDA, PBE0, ωB97M-V, Hartree–Fock, MP2 and CCSD(T) (2 atoms): 3,547 s on 32 vCPUs (Intel Xeon).", "a search of the pair's configurations, in all-electron Hartree–Fock in PySCF (2 atoms): 561 s on 16 vCPUs (Intel Xeon).", "all-electron r²SCAN single points without spin in PySCF, of the pair and its atoms (2 atoms): 61 s on 16 vCPUs (AMD EPYC)."]}